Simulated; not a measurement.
{"formula": "Ca4SmO(BO3)3", "space_group": "Cm", "property": "large polarons", "method": {"name": "r²SCAN, by Fröhlich's model and Feynman's solution of it, from the band masses, the Born charges and the vibrations at Γ", "program": "our DFT code", "known_error": "In our tests on six simple semiconductors and halides, the electrons' coupling lay within 20% of the value that follows from measurements in five (listed by Devreese, arXiv:cond-mat/0004497) and was half of it in CuCl (whose measured phonon we took from memory), and holes, edges of d or f bands and compounds of Pb, Bi or Po weren't tested; none of those tests used our PAW files with 4f in the core."}, "notes": ["With 4f held in the core, the band edges are those of the other electrons, and the real crystal may have a 4f level between them.", "Masses are in electron masses, at the polar phonons' energy from each band edge, and α is the Fröhlich coupling. The model leaves out short-range forces, which can trap a carrier whatever its α.", "The remaining notes are on the crystal's structure and ground state.", "Sm is calculated as trivalent, with its 4f electrons held in the core, so their moment and levels are left out. Its PAW file is pslibrary's, regenerated with an added f projector that was set by agreement with VASP.", "Sm's empty 4f level may really lie below the conduction band, and narrow the gap.", "The gap in r²SCAN is usually too narrow, unless a real 4f level lies inside it."], "values": {"electron_frohlich_coupling": 3.05, "electron_polaron_binding_meV": 191, "electron_polaron_mass_m_e": 1.5, "hole_frohlich_coupling": 6.16, "hole_polaron_binding_meV": null, "hole_polaron_mass_m_e": null, "mean_longitudinal_polar_phonon_meV": 60}, "structure": {"cell": {"a": 8.093, "b": 15.981, "c": 3.574, "beta": 101.35}, "sites": [["Ca", "4b", 0, 0.1129, 0], ["Ca", "4b", 0.1242, 0.3176, 0.331], ["Sm", "2a", 0.3578, 0, 0.6705], ["B", "2a", 0.7355, 0, 0.3736], ["B", "4b", 0.3106, 0.1944, 0.7558], ["O", "2a", 0.1822, 0, 0.0901], ["O", "2a", 0.5618, 0, 0.2762], ["O", "4b", 0.1543, 0.1708, 0.5578], ["O", "4b", 0.3215, 0.4252, 0.4222], ["O", "4b", 0.3273, 0.269, 0.9502], ["O", "4b", 0.4496, 0.1437, 0.7547]], "relaxed_in": "r²SCAN", "starting_structure": "a measured one from the Crystallography Open Database"}, "ground_state": {"method": "r²SCAN", "program": "our DFT code", "energy_above_hull_meV_per_atom": 0, "magnetic_order_without_4f_moments": "none"}, "notes_on_the_results": {"notes": ["ε∞ is 3.04 and ε₀ is 10.5, and 1/ε∞ − 1/ε₀, as a mean over directions, is 0.233. The longitudinal polar modes that screen most lie between 31 and 165 meV. One mean stands for them only roughly.", "Electrons, at Γ: the conductivity mass is 0.73, and α uses ⟨√m⟩² = 0.69. Summed over the polar modes, α is 3.05, and with a mean phonon of 60 meV the length √(ħ/2mω) is 9.6 Å. The polaron is bound by 191 meV, and its mass is 1.5.", "Holes, at Γ: the conductivity mass is 2.9, and α uses ⟨√m⟩² = 2.8. Summed over the polar modes, α is 6.16, and with a mean phonon of 60 meV the length √(ħ/2mω) is 4.7 Å. The polaron is bound by 415 meV, and its mass is 28. With the band's anisotropy, the coupling adds to the polaron's mass, to first order, as α = 6.99 would in a round band. By direction and band, the masses run from about 1.7 to 8.2 or more, so one mass stands for them only roughly. The polaron's binding and mass count as no value, since so strongly coupled a carrier may well trap itself and hop, which a large polaron's model doesn't describe.", "Each band within 0.12 eV of an edge is calculated out to 0.4 Å⁻¹ from it, and interpolated smoothly between the calculated directions. The conductivity mass is from the carriers' mean squared speed in those bands, by Boltzmann's weights. Their kT is set to two fifths of the phonons' energy, so that a parabolic band's current would be carried at that energy.", "For the coupling and the range of masses, a band is taken as a parabola in each direction, which understates α and the polaron's mass where it flattens further out. Where it doesn't reach the phonons' energy, the parabola is fitted where it comes nearest to that, and is rough. In the coupling, a split-off band counts by its Boltzmann factor at 300 K, or is left out if it's over 0.04 eV away and flat in some direction. A polaron's mass is the conductivity mass times the factor that Feynman's whole solution gives for the ellipsoid that best fits its band."]}, "run_times": {"this_property": ["Our DFT code, r²SCAN DFPT Γ-point phonons, permittivity and Born charges with their ground state (18 atoms, 48 k-points): 7.3 min on 16 vCPUs (AMD EPYC).", "Our DFT code, r²SCAN single point with band energies (18 atoms, 48 k-points, bands at 105 k-points): 15 s on 16 vCPUs (AMD EPYC).", "Together these used 2.0 vCPU-hours."]}}